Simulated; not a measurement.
{"formula": "ScAu2", "space_group": "I4/mmm", "property": "vacancy", "of": {"defect": "Au vacancy", "charge": 0}, "method": {"name": "r²SCAN supercell, relaxed in a fixed cell", "program": "dft", "known_error": "In 25 pure metals the vacancy's energy was 0.3 eV from the measured one on average and up to 1.1 eV off; no alloy or metallic compound was checked, and of magnetic compounds only two oxides, whose O vacancies were 0.3 and 0.9 eV too high."}, "notes": ["It is in a supercell of 48 atoms that repeats every 10.0 Å.", "In the compound the chemical potential of Au is at most its element's, and wherever it is lower, the vacancy costs less by as much.", "The values leave out spin–orbit coupling."], "structure": {"cell": {"a": 3.542, "c": 8.757}, "sites": [["Sc", "2a", 0, 0, 0], ["Au", "4e", 0, 0, 0.3368]], "relaxed_in": "r²SCAN", "starting_structure": "a calculated one from the Materials Project"}, "values": {"formation_energy_with_its_atom_put_in_its_element_eV": 1.67, "the_same_with_no_atom_moved_eV": 1.76, "element_as": "fcc Au (space group Fm-3m)", "change_of_net_moment_muB": 0.0}, "ground_state": {"method": "r²SCAN", "program": "dft", "energy_above_hull_meV_per_atom": 0, "magnetic_order": "none"}, "notes_on_the_results": {"notes": ["Relaxing moves the nearest atoms: 5 Au by 0.04 to 0.14 Å inwards; 5 Sc by 0.02 Å inwards.", "A learned potential (PET-OMat) gave DFT its first guess, and found no other low minimum by pushing the atoms around this vacancy."]}, "run_times": {"this_property": ["The learned potential PET-OMat, relaxations of a supercell with a vacancy (47 atoms, 1 defect position): 24 s on 16 vCPUs (AMD EPYC).", "r²SCAN relaxation in a fixed cell (47 atoms, 16 k-points, 4 steps): 29 s on 16 vCPUs (AMD EPYC).", "r²SCAN relaxation in a fixed cell (48 atoms, 16 k-points, 4 steps): 4 s on one H100 GPU.", "r²SCAN single point, 5 runs: from 5 s (3 atoms, 256 k-points) to 3.9 min (47 atoms, 200 k-points) on 4 vCPUs, summing to 6.7 min.", "r²SCAN single point (47 atoms, 16 k-points): 15 s on 16 vCPUs (AMD EPYC).", "Together these used 45 vCPU-minutes and 4 s of an H100.", "Its runs, timed or not, include those on the perfect crystal, but not any shared ones behind its element's energy."]}}